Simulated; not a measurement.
{"formula": "Pb2VO(SeO3)3", "space_group": "P2_1/c", "property": "effective masses", "method": {"name": "r²SCAN+U without spin–orbit coupling or phonons, as the bare bands' conductivity masses, averaged over each edge's carriers at 300 K", "program": "The DFT code and BoltzTraP2 26.3.1"}, "notes": ["A carrier's mass is the harmonic mean over directions.", "The distance to the next band is the least at one k-point, among the states within 0.1 eV of the edge.", "A density-of-states mass is that of one band with both spins which would hold as many carriers.", "Spin–orbit coupling on its heavy atoms can change the masses markedly.", "The moments are held in their order, which a real crystal may have lost at 300 K. Another order, even of nearly the same energy, can halve or double a heavy mass.", "These masses can depend strongly on the U, and with the same U two codes differed by a quarter in one of our tests. Real carriers in such a crystal may hop as small polarons, which are left out.", "Coordinates of k are in the reciprocal axes of the conventional cell.", "The remaining notes are on the crystal's structure and ground state.", "r²SCAN+U can choose the wrong magnetic order, or give one to a crystal that really has none.", "A U can give moments to a compound with one d electron that really has none, as it does the metal SrVO₃, and VO₂, whose ions really pair."], "caution": "Some of these results are doubtful; see the notes after them.", "values": {"electron_mass_mₑ": 12, "electron_masses_by_direction_mₑ": {"at 17° from a": 7.2, "at 17° from the normal to the ab plane": 10, "along b": 42}, "electron_density_of_states_mass_mₑ": 6.7, "effective_density_of_conduction_states_at_300_K_per_cm3": 4.3e+20, "conduction_bottom_at": "near k = (0.33, 0, −0.48)", "distance_to_the_next_conduction_band_of_its_spin_eV": 0.0, "distance_to_the_conduction_bottom_of_the_other_spin_eV": 0.67, "hole_mass_mₑ": 7.0, "hole_masses_by_direction_mₑ": {"at 6° from a": 3.5, "along b": 10, "at 6° from the normal to the ab plane": 20}, "hole_density_of_states_mass_mₑ": 3.8, "effective_density_of_valence_states_at_300_K_per_cm3": 1.9e+20, "valence_top_at": "zone-boundary point k = (0.5, 0, 0)", "distance_to_the_next_valence_band_of_its_spin_eV": 0.0, "distance_to_the_valence_top_of_the_other_spin_eV": 0.76}, "structure": {"cell": {"a": 5.195, "b": 16.151, "c": 12.417, "beta": 113.81}, "sites": [["Pb", "4e", 0.0663, 0.0078, 0.3164], ["Pb", "4e", 0.2977, 0.5876, 0.562], ["V", "4e", 0.3199, 0.6936, 0.0634], ["Se", "4e", 0.0365, 0.2089, 0.7906], ["Se", "4e", 0.3137, 0.1474, 0.5847], ["Se", "4e", 0.4018, 0.1259, 0.1557], ["O", "4e", 0.0069, 0.1147, 0.4692], ["O", "4e", 0.011, 0.1105, 0.8371], ["O", "4e", 0.1384, 0.7334, 0.4728], ["O", "4e", 0.1438, 0.0519, 0.095], ["O", "4e", 0.2517, 0.7461, 0.2007], ["O", "4e", 0.3174, 0.2428, 0.9102], ["O", "4e", 0.3197, 0.5706, 0.3445], ["O", "4e", 0.3556, 0.0719, 0.6839], ["O", "4e", 0.4327, 0.1176, 0.2976], ["O", "4e", 0.4317, 0.617, 0.9644]], "relaxed_in": "r²SCAN+U (U = 1 eV on V)", "starting_structure": "a calculated one from the Materials Project"}, "ground_state": {"method": "r²SCAN+U", "program": "dft", "energy_above_hull_meV_per_atom": 0, "magnetic_order": "ferromagnetic", "kind_of_order_is_decided_in_this_method": false}, "notes_on_the_results": {"notes": ["The gap of these bands, 2.07 eV, is well under HSE06's, 3.57, but HSE06 can overstate the gaps of such compounds, so either may be the nearer.", "The remaining notes are on the crystal's structure and ground state.", "The magnetic order is undecided, since the lowest states are too close to rank with confidence.", "The gap depends on the order: in r²SCAN+U and on the same k-points, another state, with opposed spins and no net moment, has a gap that is 0.05 eV wider."], "on_the_method": {"known_error": "We have no test on magnets or on bands as narrow as its electrons' and holes', whose masses depend strongly on the functional and the U, and whose real carriers often hop as small polarons."}}, "run_times": {"this_property": ["r²SCAN+U single point with band energies, 8 runs (64 atoms, 48 k-points, spin-polarised): from 94 s (bands at 2 k-points) to 10 min (bands at 160 k-points) on 16 vCPUs (Intel Xeon), summing to 51 min.", "BoltzTraP2, band interpolation and Boltzmann transport (64 atoms, 12 bands, 193 irreducible k-points): 5 s on 4 vCPUs (Intel Xeon).", "Together these used 14 vCPU-hours."]}}